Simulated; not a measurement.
{"formula": "Pb5(PO4)3I", "space_group": "P6_3/m", "property": "effective masses", "method": {"name": "r²SCAN without spin–orbit coupling or phonons, as the bare bands' conductivity masses, averaged over each edge's carriers at 300 K", "program": "The DFT code and BoltzTraP2 26.3.1", "known_error": "Without spin–orbit coupling, masses in compounds of Tl, Pb, Bi, Po or At can be far off, and in our tests on two lead chalcogenides were about four times the measured ones or more."}, "notes": ["A carrier's mass is the harmonic mean over directions.", "The distance to the next band is the least at one k-point, among the states within 0.1 eV of the edge.", "Spin–orbit coupling on its heavy atoms can change the masses markedly.", "Values are capped at 50 mₑ. A heavier mass is only rough, and the interpolation's noise can make it far too light.", "The remaining notes are on the crystal's structure and ground state.", "The gap in r²SCAN is typically 20 to 30% too narrow, by our tests.", "With spin–orbit coupling a gap in r²SCAN is usually too narrow, so it needn't be nearer the real one than the gap without."], "caution": "Some of these results are doubtful; see the notes after them.", "structure": {"cell": {"a": 10.301, "c": 7.357}, "sites": [["Pb", "4f", "1/3", "2/3", 0.0069], ["Pb", "6h", 0.2766, 0.0157, 0.25], ["P", "6h", 0.4186, 0.3746, 0.25], ["O", "6h", 0.1236, 0.6345, 0.25], ["O", "6h", 0.5411, 0.1367, 0.25], ["O", "12i", 0.0967, 0.3692, 0.5801], ["I", "2b", 0, 0, 0]], "relaxed_in": "r²SCAN", "starting_structure": "a calculated one from the Materials Project"}, "values": {"electron_mass_mₑ": 0.56, "electron_masses_by_direction_mₑ": {"in the ab plane": 0.63, "along c": 0.46}, "electron_density_of_states_mass_mₑ": 0.88, "effective_density_of_conduction_states_at_300_K_per_cm3": 2.1e+19, "conduction_bottom_at": "Γ", "distance_to_the_next_conduction_band_eV": 0.0, "hole_mass_mₑ": 0.68, "hole_masses_by_direction_mₑ": {"in the ab plane": "over 50", "along c": 0.23}, "hole_density_of_states_mass_mₑ": 4.0, "effective_density_of_valence_states_at_300_K_per_cm3": 2e+20, "valence_top_at": "Γ", "distance_to_the_next_valence_band_eV": 0.79}, "ground_state": {"method": "r²SCAN", "program": "dft", "energy_above_hull_meV_per_atom": 19, "magnetic_order": "none"}, "notes_on_the_results": {"notes": ["Two bands meet at the conduction bottom, to within 5 meV.", "Holes, whose edge lies at Γ: 1300 mₑ in the ab plane and 0.23 along c, with a harmonic mean of 0.68. Their density-of-states mass, with all bands and valleys, is 3.99 mₑ. At the edge's own wavevector, the next band lies 1.04 eV lower. Among the states within 0.1 eV of the edge, that vertical distance falls to about 0.79 eV.", "With spin–orbit coupling the valence top is at M, so the holes' masses may differ from these.", "The remaining notes are on the crystal's structure and ground state.", "The ground state's band edges weren't searched for again with spin–orbit coupling, so its gap with that may be too wide."]}, "run_times": {"this_property": ["r²SCAN single point with band energies, 6 runs (42 atoms, 3×3×3 k-mesh): from 14 s (bands at 16 k-points) to 1.8 min (bands at 320 k-points) on 16 vCPUs (AMD EPYC), summing to 6.4 min.", "BoltzTraP2, band interpolation and Boltzmann transport (42 atoms, 3 bands, 456 irreducible k-points): 9 s on 4 vCPUs (AMD EPYC).", "Together these used 1.7 vCPU-hours."]}}